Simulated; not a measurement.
{"formula": "Ag3NbTe4", "space_group": "P-43m", "property": "orbital make-up of the electronic states", "method": {"name": "r²SCAN+rVV10, with Löwdin's projections of the states", "program": "our DFT code", "known_error": "In our tests on 61 crystals, our DFT code and VASP agreed within 0.05 eV on a centre and 1 point on a share nine times in ten, but another choice of orbitals often changes a share by 10 to 60% of itself, and typically moves a centre by 0.1 eV, or by 0.3 for an early metal's d and 0.7 for a metal's p."}, "notes": ["Our DFT code projects the states on free atoms' orbitals, made orthogonal by Löwdin's method, and our own script averages over energy, so counts and shares are approximate.", "A shell's centre is the mean energy of the middle 80% of its filled states, over all its element's atoms, and its marks are the means around their 10% and 90% points. Its count includes its share of the bonds, so a formally empty shell has one too.", "Energies are from the valence-band top, and states are counted down to −12 eV, or −17 for Nb 4d, Te 5s and Te 5p. A shell may have gaps between its marks, so its centre is a mean and needn't be a level. Weight in a distant band can pull a mark far out, and the centre too.", "The shares of the highest filled and the lowest empty state are means over any states that are degenerate with them. Those within 0.3 eV can differ, since a flatter band nearby can outweigh that state.", "The rest of the states lies in shells that aren't named, such as most elements' outer s, or in no orbital, as between the atoms. Most metals' empty p shells aren't projected on, so their neighbours' counts and shares take in part of that weight.", "These states are calculated without spin–orbit coupling, which would split Te 5p.", "The remaining notes are on the crystal's structure and ground state.", "r²SCAN+rVV10 puts Cu's and Ag's filled d levels too high, so such a compound's gap is typically 0.6 to 1.1 eV too narrow, and can close."], "values": {"filled_shells": {"Ag 4d": {"electrons_per_atom": 9.8, "centre_eV": -4.45, "lower_mark_eV": -5.1, "upper_mark_eV": -2.7}, "Nb 4d": {"electrons_per_atom": 4.3, "centre_eV": -2.43, "lower_mark_eV": -6.4, "upper_mark_eV": -1.1}, "Te 5s": {"electrons_per_atom": 1.8, "centre_eV": -11.22, "lower_mark_eV": -11.6, "upper_mark_eV": -7.3}, "Te 5p": {"electrons_per_atom": 4.4, "centre_eV": -2.58, "lower_mark_eV": -5.0, "upper_mark_eV": -0.6}}, "shares_within_0.3_eV_of_the_valence_band_top_percent": {"Te 5p": 80, "Ag 4d": 16, "Nb 4d": 1, "the rest": 3}, "shares_within_0.3_eV_of_the_conduction_band_bottom_percent": {"Nb 4d": 60, "Te 5p": 27, "Ag 4d": 6, "Te 5s": 1, "the rest": 7}, "shares_of_the_highest_filled_state_percent": {"Te 5p": 81, "Ag 4d": 17, "the rest": 3}, "shares_of_the_lowest_empty_state_percent": {"Nb 4d": 59, "Te 5p": 26, "Ag 4d": 6, "Te 5s": 2, "the rest": 8}}, "structure": {"cell": {"a": 6.336}, "sites": [["Ag", "3c", 0, 0.5, 0.5], ["Nb", "1b", 0.5, 0.5, 0.5], ["Te", "4e", 0.2533, 0.2533, 0.2533]], "relaxed_in": "r²SCAN+rVV10", "starting_structure": "a calculated one, made by putting other elements into a structure from the Materials Project or the Crystallography Open Database and relaxing it with the learned potential PET-OMat"}, "ground_state": {"method": "r²SCAN+rVV10", "program": "our DFT code", "energy_above_hull_meV_per_atom": 9, "magnetic_order": "none"}, "run_times": {"this_property": ["Our DFT code, r²SCAN+rVV10 single point with density of states (8 atoms, 4×4×4 k-mesh, 9×9×9 k-mesh for the density of states): 10 s on 16 vCPUs (AMD EPYC)."]}}